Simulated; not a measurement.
{"formula": "MgFeF5", "space_group": "C2/c", "property": "lattice thermal conductivity", "of": {"temperature_K": 300}, "method": {"name": "harmonic phonons by finite displacements in r²SCAN+U", "program": "Our DFT code for the forces and phonopy 4.13 for the interpolation, with our own scripts for the force constants and sums", "known_error": "In our tests of r²SCAN, 11 of 136 crystals with a measured structure had an imaginary mode, and in 7 crystals whose lowest mode was at 20i to 73i cm⁻¹, VASP's lay within 9 cm⁻¹ of it."}, "notes": ["Its magnetic state has less symmetry than its space group, as has any distortion that comes with it, which can split modes, and where it makes two kinds of one named point, the softer is listed.", "Wavevectors q are in the reciprocal axes of the conventional cell.", "The remaining notes are on the crystal's structure and ground state.", "In our tests on five chlorides and bromides, the gap in r²SCAN with a U was up to 1.5 eV too narrow. We have tested no fluoride, whose gap may be several eV too narrow.", "r²SCAN+U can choose the wrong magnetic order, or give one to a crystal that really has none."], "structure": {"cell": {"a": 8.471, "b": 6.111, "c": 7.418, "beta": 116.46}, "sites": [["Mg", "4e", 0, 0.4712, 0.25], ["Fe", "4a", 0, 0, 0], ["F", "4e", 0, 0.1227, 0.25], ["F", "8f", 0.0229, 0.304, 0.952], ["F", "8f", 0.2476, 0.0396, 0.6364]], "relaxed_in": "r²SCAN+U (U = 2.5 eV on Fe)", "starting_structure": "a calculated one from the Materials Project"}, "values": {"conductivity_W_per_m_K": null}, "ground_state": {"method": "r²SCAN+U", "program": "our DFT code", "energy_above_hull_meV_per_atom": 61, "magnetic_order": "antiferromagnetic"}, "notes_on_the_results": {"notes": ["No conductivity was calculated, since the Boltzmann equation needs every phonon to be real.", "There are imaginary modes at 4 of the 8 wavevectors that were calculated. The lowest calculated mode is 90i cm⁻¹ at q = (1/2, 1/2, 0). It has 53% of its kinetic energy on F, 31% on Mg and 16% on Fe, and moves the atoms mostly along c. So the crystal would distort at 0 K, unless zero-point motion prevents it. Heat can make such a structure stable, which harmonic phonons can't show."]}, "run_times": {"this_property": ["Our DFT code, r²SCAN+U single point, 207 runs (spin-polarised): from 12 s (28 atoms, 48 k-points) to 54 s (56 atoms, 24 k-points) on 16 vCPUs, summing to 90 min.", "Our DFT code, PBEsol+U single point, 2 runs (28 atoms, spin-polarised): 9 s (30 k-points) and 21 s (120 k-points) on 16 vCPUs (AMD EPYC).", "Our DFT code, PBEsol+U relaxation (28 atoms, 30 k-points, spin-polarised, 8 steps): 20 s on 16 vCPUs (AMD EPYC).", "Our DFT code, PBEsol+U single point with band energies, 2 runs (28 atoms, 120 k-points, spin-polarised): 32 s (bands at 61 k-points) and 46 s (bands at 111 k-points) on 16 vCPUs (AMD EPYC).", "Our DFT code, PBEsol+U DFPT permittivity and Born charges with their ground state (28 atoms, 48 k-points, further k-points of its own for the field's response, spin-polarised): 52 s on 16 vCPUs (AMD EPYC).", "phonopy, phonon spectrum and thermal properties from given force constants (14 atoms): 8 s on 4 vCPUs (AMD EPYC).", "phonopy, phonon density of states from given force constants (14 atoms): 4 s on 4 vCPUs (AMD EPYC).", "Together these used 25 vCPU-hours."]}}